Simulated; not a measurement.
{"material": "amorphous SiO₂/largely crystalline HfO₂ with an oxide layer of 50% Al and 50% Ti, at 3.6×10¹⁴ cations/cm²", "family": "thinner and thicker dipole layers between amorphous silica and largely crystalline hafnia", "design": {"dopant": "Al", "codopant": "Ti", "share": 50, "cations": 4}, "added_cations_1e14_per_cm2": {"Al": 1.81, "Ti": 1.81}, "method": "Learned potentials made this structure. NEP89 quenched the two films, and PET-MAD relaxed them, and then, with every mass set to 25 u, melted the middle of the stack at 5000 K, held it at 3200 K for 4.5 ps, cooled it to 1400 K in 9 ps and then to 100 K, and relaxed it. r²SCAN at 500 eV (PAW, Γ point, dipole correction) then relaxed it for up to 12 steps, towards 0.12 eV/Å. Atoms tagged 0 stayed where the potentials put them, and those tagged 2 moved as one body. The undoped stacks' and crystalline oxides' values were calculated beforehand in the DFT code, with the same PAW files. A threshold shift is the vacuum step of a blank, which is the same stack with a layer of HfO₂, less this stack's. The blank's layer has as many cations as this one. What HSE06 adds to the blank is taken from a blank with eight. No cell was tested for whether bonds still join the silica to the hafnia.", "check_against_measurements": "At this dose the method failed its check. With La, Al and Y, mean shifts from the blank were 0.165 V off, where predicting no shift gives 0.166, though the three came out in the measured order. From the stack with no layer, which wasn't the check's zero, they were 0.05 V off. The measured values were interpolated or scaled from other doses, and the other elements and quantities are unchecked at this one. Measured with Al alone, in other stacks: +40 mV for each 10¹⁴/cm² (Suarez-Segovia et al., IEEE Electron Device Letters), and +0.12 V for 0.56 nm of its oxide (Zheng et al., IEEE Transactions on Electron Devices, 2022). Measured with Ti alone, in other stacks: about +0.25 V for 1 nm of its oxide (Maeng et al., Applied Physics Letters 96, 082905, 2010).", "limits": "There is no silicon channel, gate metal or fixed charge, and the layer was put at the interface by hand. The potentials have no explicit long-range electrostatics. PET-MAD's energies favour large dipoles more than r²SCAN's do, so it probably exaggerates differences between layers. The slab's free faces can set its gap. The melt's height is fixed by an assumed volume for each oxide, which the added thickness mostly repeats.", "note": "This is one small glass. Its step scatters from glass to glass by 0.6 to 1.2 V, depending on the layer, so only the mean of many is a prediction. A state's shares are as the DFT code divides it among the atoms, and another division would give other shares.", "zero_of_the_shifts": "The blank only adds HfO₂ to HfO₂, which should shift nothing, yet its vacuum step lies 0.21 ± 0.05 V from that of the stack with no layer, for an unknown cause. So the zero of these shifts is unsure by about that much, and those from the blank were mostly more negative than the measured ones.", "threshold_shift_of_all_cells_V": {"mean": 0.027, "standard_error": 0.071, "cells": 127, "mean_from_the_stack_with_no_layer": 0.244}, "r2SCAN": {"vacuum_step_hafnia_less_silica_eV": -1.577, "slab_gap_eV": 3.603, "highest_filled_state_shares": {"O": 0.95, "Si": 0.01, "Hf": 0.03, "Ti": 0.0, "Al": 0.01}, "lowest_empty_state_shares": {"O": 0.21, "Si": 0.0, "Hf": 0.04, "Ti": 0.74, "Al": 0.0}, "threshold_shift_V": 0.816, "largest_force_left_eV_per_angstrom": 0.098, "dopants": {"Al": {"effective_coordination_number": 3.97, "oxygen_bond_angstrom": 1.753, "share_of_its_oxygens_on_Si": 0.62, "share_of_its_oxygens_on_Hf": 0.5}, "Ti": {"effective_coordination_number": 4.25, "oxygen_bond_angstrom": 1.878, "share_of_its_oxygens_on_Si": 0.3, "share_of_its_oxygens_on_Hf": 0.8}}, "Si_O_Si_bridges": 43, "oxygens_on_one_Si": 10, "O_O_bonds": 0}, "structure_from_the_learned_potentials": {"cell_angstrom": [10.5, 10.5, 28.0], "elements": "O Si O O O Si Si Si Si O O Si O O Si O O Si O O O Si O O O O O Si Si Si O O O O O Si O Si O Si O O O Si Si O O O Si Si O O Si O Si O O O O O O Si O O Si O O O O O O Si Hf O O Hf O Hf O Hf O O Hf O Hf O O O O O Hf Hf Hf O O Hf O O O Hf O Hf O Hf O O O O Hf Hf Hf Hf O Hf O O O Hf O O O O O Hf O Hf O O O O Hf O O O O Hf O O O O O Hf O O O Ti O Ti Al Al O O O O O", "tags": "00010110100001111010110111100011010001011100000110011110100001100101011122221121112222111111222122112222111122111222211221212211111221112122221111111111111", "positions_angstrom": [[9.705, 2.914, 5.524], [5.353, 4.503, 6.934], [2.316, 9.972, 6.048], [6.207, 3.365, 10.76], [0.91, 6.389, 7.864], [7.819, 8.917, 15.161], [5.673, 8.927, 10.98], [0.956, 6.766, 6.265], [2.706, 8.46, 10.917], [6.154, 0.969, 8.13], [7.594, 1.298, 5.962], [10.492, 2.656, 8.674], [0.578, 3.699, 7.578], [7.994, 7.817, 13.981], [4.701, 2.792, 11.135], [1.746, 7.382, 10.215], [2.396, 9.923, 10.283], [9.18, 1.547, 6.3], [6.806, 8.531, 9.915], [6.654, 5.392, 6.555], [1.484, 3.079, 11.624], [2.399, 9.756, 13.474], [1.204, 1.643, 9.052], [3.91, 10.22, 13.446], [10.425, 7.242, 13.529], [5.332, 10.384, 10.46], [9.94, 4.327, 12.557], [7.882, 5.614, 7.56], [3.874, 9.891, 6.585], [2.011, 6.292, 9.05], [9.098, 9.867, 15.314], [6.568, 6.014, 10.388], [5.508, 2.968, 6.417], [3.802, 3.565, 16.54], [10.183, 0.298, 5.951], [0.75, 9.684, 6.514], [4.953, 0.424, 5.882], [7.635, 7.177, 9.934], [9.308, 1.839, 7.899], [2.304, 4.418, 11.213], [10.42, 10.417, 10.51], [3.879, 4.213, 11.094], [0.666, 5.363, 5.442], [6.073, 1.426, 6.564], [3.725, 6.947, 6.747], [9.153, 5.271, 6.716], [5.13, 4.514, 8.556], [1.853, 4.859, 9.726], [10.33, 3.071, 11.62], [10.303, 4.247, 6.257], [4.221, 5.457, 6.29], [9.897, 3.245, 10.063], [1.131, 0.063, 9.457], [9.397, 9.494, 12.612], [6.337, 4.561, 9.683], [3.804, 10.355, 8.149], [9.75, 1.703, 12.262], [2.442, 7.147, 5.811], [4.506, 8.368, 6.51], [0.769, 9.697, 8.147], [0.193, 8.203, 6.048], [9.092, 7.908, 12.747], [6.249, 8.993, 12.44], [7.91, 7.113, 8.211], [4.909, 0.551, 9.099], [2.337, 8.387, 12.516], [7.689, 4.542, 8.782], [4.26, 1.91, 9.824], [3.37, 6.848, 8.344], [4.277, 8.059, 10.86], [8.702, 7.284, 11.253], [10.326, 0.196, 12.1], [0.764, 6.43, 22.12], [0.755, 2.428, 20.552], [0.764, 4.953, 20.736], [4.262, 1.176, 22.132], [9.509, 3.461, 18.93], [3.454, 6.275, 13.753], [2.513, 5.28, 22.552], [0.788, 1.998, 18.467], [2.804, 6.47, 17.715], [8.091, 3.054, 16.734], [6.011, 3.839, 21.026], [6.014, 0.028, 22.558], [0.76, 1.173, 22.132], [7.76, 10.207, 20.738], [2.515, 3.754, 18.828], [0.233, 8.148, 16.669], [1.907, 9.222, 14.939], [9.939, 5.166, 15.209], [7.48, 7.329, 18.47], [2.126, 4.707, 16.821], [7.762, 6.429, 22.122], [4.258, 7.677, 20.544], [0.762, 10.208, 20.73], [0.896, 7.419, 18.413], [2.51, 2.47, 22.506], [7.757, 2.43, 20.546], [1.82, 3.904, 14.551], [3.57, 2.914, 14.403], [6.014, 7.719, 22.5], [7.761, 1.178, 22.13], [4.263, 10.204, 20.743], [2.512, 3.838, 21.03], [7.558, 0.358, 17.496], [6.379, 9.746, 15.103], [0.81, 0.306, 17.097], [1.897, 6.379, 15.075], [6.011, 9.091, 21.028], [9.511, 9.094, 21.016], [4.205, 2.637, 18.321], [4.222, 7.666, 18.394], [4.44, 4.722, 14.19], [4.262, 6.424, 22.127], [2.505, 7.722, 22.497], [9.504, 2.474, 22.508], [7.757, 7.679, 20.537], [9.448, 4.435, 17.03], [2.43, 8.783, 18.864], [9.513, 5.284, 22.55], [4.261, 4.953, 20.737], [8.452, 5.857, 17.872], [9.512, 7.725, 22.487], [2.798, 10.479, 16.779], [4.258, 2.426, 20.547], [2.51, 9.09, 21.022], [4.638, 7.647, 14.256], [9.567, 0.953, 18.724], [7.609, 8.355, 16.709], [6.053, 3.212, 18.877], [9.518, 9.933, 17.298], [9.513, 0.03, 22.548], [6.012, 5.278, 22.55], [9.521, 8.573, 18.862], [0.548, 5.573, 17.857], [7.853, 2.185, 18.438], [2.507, 0.028, 22.551], [5.976, 9.032, 18.83], [7.761, 4.957, 20.735], [0.764, 7.679, 20.533], [6.009, 2.47, 22.501], [9.51, 3.841, 21.031], [5.748, 6.43, 18.398], [3.049, 1.256, 15.384], [4.274, 8.982, 16.835], [0.5, 5.116, 13.836], [4.414, 2.304, 12.648], [5.967, 9.995, 17.144], [5.251, 9.193, 13.828], [0.809, 7.83, 15.048], [2.053, 5.551, 12.354], [4.949, 0.945, 17.326], [2.7, 1.193, 18.442], [1.267, 0.236, 12.859], [0.72, 3.206, 16.893]]}, "structure_after_r2SCAN": {"cell_angstrom": [10.5, 10.5, 28.0], "elements": "O Si O O O Si Si Si Si O O Si O O Si O O Si O O O Si O O O O O Si Si Si O O O O O Si O Si O Si O O O Si Si O O O Si Si O O Si O Si O O O O O O Si O O Si O O O O O O Si Hf O O Hf O Hf O Hf O O Hf O Hf O O O O O Hf Hf Hf O O Hf O O O Hf O Hf O Hf O O O O Hf Hf Hf Hf O Hf O O O Hf O O O O O Hf O Hf O O O O Hf O O O O Hf O O O O O Hf O O O Ti O Ti Al Al O O O O O", "tags": "00010110100001111010110111100011010001011100000110011110100001100101011122221121112222111111222122112222111122111222211221212211111221112122221111111111111", "positions_angstrom": [[9.705, 2.914, 5.524], [5.353, 4.503, 6.934], [2.316, 9.972, 6.048], [6.162, 3.374, 10.779], [0.91, 6.389, 7.864], [7.582, 8.732, 15.068], [5.604, 8.914, 10.939], [0.956, 6.766, 6.265], [2.633, 8.463, 10.895], [6.154, 0.969, 8.13], [7.594, 1.298, 5.962], [10.492, 2.656, 8.674], [0.578, 3.699, 7.578], [7.83, 7.678, 13.864], [4.663, 2.758, 11.142], [1.692, 7.379, 10.187], [2.351, 9.94, 10.294], [9.18, 1.547, 6.3], [6.736, 8.517, 9.88], [6.654, 5.392, 6.555], [1.387, 3.009, 11.588], [2.218, 9.663, 13.462], [1.204, 1.643, 9.052], [3.734, 10.125, 13.475], [10.274, 7.133, 13.466], [5.316, 10.399, 10.47], [9.787, 4.258, 12.48], [7.882, 5.614, 7.56], [3.874, 9.891, 6.585], [2.011, 6.292, 9.05], [8.816, 9.727, 15.251], [6.503, 6.017, 10.359], [5.508, 2.968, 6.417], [3.509, 3.302, 16.466], [10.183, 0.298, 5.951], [0.75, 9.684, 6.514], [4.953, 0.424, 5.882], [7.576, 7.169, 9.893], [9.308, 1.839, 7.899], [2.221, 4.35, 11.19], [10.356, 10.393, 10.473], [3.804, 4.162, 11.168], [0.666, 5.363, 5.442], [6.073, 1.426, 6.564], [3.725, 6.947, 6.747], [9.153, 5.271, 6.716], [5.13, 4.514, 8.556], [1.858, 4.842, 9.701], [10.23, 3.003, 11.581], [10.303, 4.247, 6.257], [4.221, 5.457, 6.29], [9.841, 3.235, 10.029], [1.096, 0.066, 9.456], [9.278, 9.421, 12.56], [6.327, 4.548, 9.681], [3.804, 10.355, 8.149], [9.62, 1.645, 12.212], [2.442, 7.147, 5.811], [4.506, 8.368, 6.51], [0.769, 9.697, 8.147], [0.193, 8.203, 6.048], [8.977, 7.832, 12.684], [6.133, 8.954, 12.413], [7.91, 7.113, 8.211], [4.909, 0.551, 9.099], [2.199, 8.338, 12.468], [7.689, 4.542, 8.782], [4.248, 1.915, 9.799], [3.37, 6.848, 8.344], [4.2, 8.073, 10.812], [8.651, 7.241, 11.177], [10.198, 0.137, 12.061], [0.411, 6.098, 21.996], [0.402, 2.096, 20.428], [0.411, 4.621, 20.612], [3.909, 0.844, 22.008], [9.164, 3.189, 18.788], [3.309, 6.09, 13.728], [2.16, 4.948, 22.428], [0.448, 1.729, 18.337], [2.472, 6.171, 17.656], [7.747, 2.79, 16.586], [5.658, 3.508, 20.902], [5.661, -0.304, 22.435], [0.407, 0.841, 22.008], [7.407, 9.875, 20.614], [2.157, 3.455, 18.707], [-0.036, 7.916, 16.567], [1.692, 9.047, 14.885], [9.75, 5.005, 15.14], [7.159, 7.044, 18.33], [1.807, 4.425, 16.757], [7.409, 6.097, 21.999], [3.905, 7.345, 20.421], [0.409, 9.876, 20.607], [0.564, 7.13, 18.304], [2.158, 2.138, 22.382], [7.404, 2.098, 20.422], [1.592, 3.708, 14.457], [3.349, 2.697, 14.352], [5.661, 7.387, 22.376], [7.408, 0.846, 22.006], [3.91, 9.872, 20.619], [2.159, 3.506, 20.906], [7.214, 0.09, 17.432], [6.138, 9.551, 15.055], [0.494, 0.06, 17.009], [1.712, 6.204, 15.004], [5.658, 8.759, 20.904], [9.158, 8.762, 20.892], [3.869, 2.34, 18.217], [3.894, 7.391, 18.268], [4.198, 4.521, 14.245], [3.909, 6.092, 22.003], [2.152, 7.39, 22.373], [9.151, 2.142, 22.384], [7.404, 7.347, 20.414], [9.122, 4.16, 16.871], [2.095, 8.506, 18.744], [9.16, 4.952, 22.426], [3.908, 4.621, 20.613], [8.131, 5.571, 17.752], [9.159, 7.393, 22.363], [2.478, 10.227, 16.693], [3.905, 2.094, 20.423], [2.157, 8.758, 20.898], [4.514, 7.475, 14.121], [9.226, 0.689, 18.622], [7.376, 8.102, 16.587], [5.712, 2.922, 18.769], [9.208, 9.679, 17.226], [9.16, -0.302, 22.424], [5.659, 4.946, 22.427], [9.187, 8.272, 18.752], [0.215, 5.292, 17.75], [7.512, 1.934, 18.299], [2.154, -0.304, 22.427], [5.644, 8.74, 18.713], [7.408, 4.625, 20.611], [0.411, 7.347, 20.41], [5.656, 2.138, 22.377], [9.157, 3.51, 20.907], [5.418, 6.171, 18.193], [2.691, 1.068, 15.337], [3.959, 8.711, 16.713], [0.341, 4.982, 13.783], [4.35, 2.191, 12.626], [5.644, 9.72, 17.041], [5.057, 9.054, 13.744], [0.625, 7.639, 14.983], [1.902, 5.471, 12.321], [4.606, 0.661, 17.232], [2.362, 0.921, 18.36], [1.117, 0.179, 12.86], [0.381, 2.94, 16.756]]}, "run_times": ["melt and quench of 2 cells with the learned potential PET-MAD, 64 runs (155 atoms): 1,878 to 4,129 s each on 4 vCPUs (AMD EPYC, Intel Xeon).", "r²SCAN relaxation, 128 runs (155 atoms): 105 to 705 s each on 16 vCPUs (AMD EPYC, Intel Xeon).", "HSE06 single point, 4 runs (155 atoms): 358 to 824 s each on 16 vCPUs (AMD EPYC, Intel Xeon)."]}